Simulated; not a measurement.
{"formula": "KLiRu2O8", "space_group": "C2/m", "property": "magnetic ordering temperature, exchange couplings and magnons", "method": {"name": "r²SCAN linear response, with a classical Monte Carlo", "program": "The DFT code and UppASD 6.0.2"}, "notes": ["These values belong to the calculated collinear order, which may well not be the real one, and another order would have others.", "The spins are turned slightly, with all the electrons free to relax, and the energy is mapped on E = −Σ J e·e over pairs of unit vectors, so a positive J favours parallel spins.", "The Curie–Weiss temperature is much rougher than an ordering temperature, and can have the wrong sign where couplings compete.", "A coupling's neighbours are the number of such pairs that an atom of its first site has, on average.", "An element's sites are numbered as they come in the structure.", "The remaining notes are on the crystal's structure and ground state.", "Without a U, r²SCAN can turn an insulating oxide or halide with moments into a metal.", "r²SCAN can give a metal moments that are too large, or that the real one lacks, and can choose the wrong order."], "caution": "Some of these results are doubtful; see the notes after them.", "values": {"curie_temperature_K": 75, "mean_field_temperature_K": 121, "curie_weiss_temperature_K": 121, "model_keeps_the_order": true, "magnon_bandwidth_meV": 99, "spin_wave_stiffness_meV_Å2": 154, "exchange_stiffness_pJ_per_m": 0.66, "mean_spins_with_what_they_induce_μB": {"Ru": 1.0}, "chief_couplings": [{"pair": "Ru–Ru", "distance_Å": 3.97, "neighbours": 1, "J_meV": 12.5}, {"pair": "Ru–Ru", "distance_Å": 4.62, "neighbours": 1, "J_meV": 1.4}, {"pair": "Ru–Ru", "distance_Å": 4.75, "neighbours": 2, "J_meV": 4.4}, {"pair": "Ru–Ru", "distance_Å": 5.13, "neighbours": 4, "J_meV": 1.5}, {"pair": "Ru–Ru", "distance_Å": 5.83, "neighbours": 2, "J_meV": 1.6}, {"pair": "Ru–Ru", "distance_Å": 7.05, "neighbours": 2, "J_meV": -0.45}]}, "structure": {"cell": {"a": 8.445, "b": 5.829, "c": 7.689, "beta": 96.92}, "sites": [["K", "2a", 0, 0, 0], ["Li", "2c", 0, 0, 0.5], ["Ru", "4i", 0.3865, 0, 0.7116], ["O", "4i", 0.2415, 0, 0.5357], ["O", "4i", 0.3153, 0, 0.9123], ["O", "8j", -0.0006, 0.2556, 0.3023]], "relaxed_in": "r²SCAN", "starting_structure": "a calculated one from the Alexandria database"}, "ground_state": {"method": "r²SCAN", "program": "dft", "energy_above_hull_meV_per_atom": 52, "magnetic_order": "ferromagnetic", "kind_of_order_is_decided_in_this_method": false}, "notes_on_the_results": {"notes": ["An oxide or a halide without a gap is often a false metal, whose couplings can be far from the real crystal's.", "In this calculation it is a metal. The moments on O1 (0.10 μB), O2 (0.12 μB) and O3 (0.11 μB) count as induced, and not as spins. Induced moments are by Hirshfeld's partitioning.", "All of one atom's couplings add up to: Ru +31.2 meV. The model fades them out between 12 and 24 Å, and each sum is of the faded ones, though the chief couplings are given whole.", "In the model this order is stable against every small turn, so no spiral, canting or other order lies lower.", "Moments this small change their size as they turn, which the model leaves out, so the temperatures may be wrong by a factor of two or more.", "The magnons are from linear spin-wave theory without anisotropy. Their stiffness is the geometric mean of three principal values that run from 110 to 200 meV Å². The higher magnons would be broadened by the electrons' spin flips. The model holds these small moments at a fixed size, so its magnons may be far off.", "The response is on a k-mesh of 500 points, with a smearing of 0.1 eV.", "A metal's distant couplings converge slowly. In our test on 142 metals of up to 16 atoms, by the force theorem, a k-mesh 1.5 times as fine, with the couplings faded out by 36 Å, changed the mean-field temperature by a median 1%. It changed those stiffnesses and magnon speeds that we would give as values by a median 3%, and one in ten by over 14%, and it reversed the order's stability against small turns in 9 of the metals.", "The remaining notes are on the crystal's structure and ground state.", "The magnetic order is undecided, since the lowest states are too close to rank with confidence.", "The ground state leaves out spin–orbit coupling, which is strong on Ru, and can change or remove the moments, and with them the order and any gap."]}, "run_times": {"this_property": ["r²SCAN single point (12 atoms, 96 k-points, spin-polarised, light settings): 19 s on 4 vCPUs (Intel Xeon).", "r²SCAN single point with exchange couplings (12 atoms, 500 k-points, spin-polarised): 5.0 min on 8 vCPUs (Intel Xeon).", "UppASD, classical Heisenberg Monte Carlo temperature scan with the model's ground state and spin waves (2 spins and 604 couplings per cell, supercells of some thousands of spins): 4.8 min on 2 vCPUs (AMD EPYC).", "Together these used 51 vCPU-minutes."]}}